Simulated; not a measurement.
{"formula": "EuF3", "space_group": "Pnma", "property": "magnetic ordering temperature, exchange couplings and magnons", "method": {"name": "r²SCAN+U (U = 5.4 eV on Eu) linear response, with a classical Monte Carlo", "program": "The DFT code and UppASD 6.0.2", "known_error": "Our tests had too few crystals with such spins to give its error."}, "notes": ["These values belong to the calculated collinear order, which may well not be the real one, and another order would have others.", "The spins are turned slightly, with all the electrons free to relax, and the energy is mapped on E = −Σ J e·e over pairs of unit vectors, so a positive J favours parallel spins.", "The response is on a k-mesh of 60 points, with 332 empty bands and a smearing of 0.05 eV.", "The Curie–Weiss temperature is much rougher than an ordering temperature, and can have the wrong sign where couplings compete.", "With the same couplings, quantum spins S would have mean-field and Curie–Weiss temperatures (S + 1)/S times as large as these classical ones.", "The model leaves out the spins' dipolar energy, which matters where they order at a few kelvin.", "With a U the couplings and magnons may still be too strong. Classical spins order too low, which can hide that in the temperature.", "The remaining notes are on the crystal's structure and ground state.", "r²SCAN puts Eu's filled 4f levels too high, which narrows the gap of a compound of divalent Eu or closes it, and its volume can be 5% too small. It also binds trivalent Eu too weakly, by about 0.6 eV for each Eu atom beyond its usual error, in our test against measurement.", "Beside the open 4f shell of trivalent Ce, Eu or Yb, the gap in r²SCAN usually opens at the 4f levels, and was 4 to 8 times too narrow in our tests on five oxides.", "r²SCAN can choose the wrong magnetic order, or give one to a crystal that really has none."], "caution": "Some of these results are doubtful; see the notes after them.", "structure": {"cell": {"a": 6.64, "b": 7.017, "c": 4.368}, "sites": [["Eu", "4c", 0.133, 0.25, 0.0642], ["F", "4c", 0.4817, 0.25, 0.9267], ["F", "8d", 0.1652, 0.5657, 0.8961]], "relaxed_in": "r²SCAN", "starting_structure": "a measured one from the Crystallography Open Database"}, "values": {"curie_temperature_K": null}, "ground_state": {"method": "r²SCAN", "program": "dft", "energy_above_hull_meV_per_atom": 0, "magnetic_order": "ferromagnetic", "kind_of_order_is_decided_in_this_method": false}, "notes_on_the_results": {"notes": ["None of the figures below is given as a value, since its Eu has the moment of the trivalent ion, whose real orbital moment cancels its spin, so that the real crystal may lack the model's spins on Eu.", "In this calculation it is an insulator. Its spins are Eu 6.00 μB, with what they induce around them.", "The chief couplings in meV, each with the first atom's number of such neighbours: Eu–Eu +0.10 (2 at 3.70 Å), +0.11 (1 at 3.97 Å), +0.04 (1 at 3.97 Å), −0.02 (2 at 4.31 Å), −0.02 (2 at 4.37 Å), +0.03 (2 at 4.42 Å), 0.00 (2 at 4.42 Å).", "All of one atom's couplings add up to: Eu +0.31 meV. The model fades them out between 7 and 14 Å, and each sum is of the faded ones, though the chief couplings are given whole. Pairs that the crystal's symmetry relates have different couplings in this order, which no Heisenberg model on a rigid lattice would give. One cause may be that the order strains the cell, so that the pairs' lengths differ from those listed by up to 0.04 Å. The couplings are therefore averaged, and then add up to: Eu +0.31 meV.", "Cooled in UppASD, the model ends in a spiral with a period of about 13 Å, 0.02 meV per spin below this order. That gain is 11.0% of the cooled state's energy. In that state the Eu–Eu pairs at 4.31 Å that are parallel in this order have a mean cosine of −0.17, and the Eu–Eu pairs at 4.37 Å that are parallel in this order have a mean cosine of −0.50. That is for the averaged couplings. With those that were calculated, a small turn lowers this order's energy markedly, so a canted state or another order may lie lower.", "In a classical Monte Carlo (UppASD) the cooled state orders at 0.74 K, against 1.4 K in mean field. That state isn't the collinear order that was calculated. Couplings from small turns may not hold so far from the calculated order, so they suggest only that turning some spins would lower it. The Curie–Weiss temperature is +1.2 K.", "In our tests this response put near neighbours' couplings up to about 4 meV too far in favour of the order that it started from. With couplings as weak as these, that can decide whether the order is stable, and raise its temperature and its magnons' energies and speeds.", "The remaining notes are on the crystal's structure and ground state.", "Its Eu has a moment of about 6 μB, which marks it as trivalent, or nearly so. The real trivalent ion has no moment in its ground state, since its orbital moment, which is left out here, cancels its spin. r²SCAN also puts its one empty majority-spin 4f level at or just above the Fermi level, which closes any real gap or makes it far too narrow.", "The magnetic order is undecided, since the lowest states are too close to rank with confidence.", "The gap depends on the order: in r²SCAN and on the same k-points, another state, with opposed spins and no net moment, has a gap that is 0.08 eV wider.", "A distortion to a lower symmetry strains the crystal by up to 0.4% and shifts atoms by up to 0.03 Å, which is averaged out in the structure that is given."]}, "run_times": {"this_property": ["r²SCAN+U single point (32 atoms, 36 k-points, spin-polarised, light settings): 15 s on 16 vCPUs (AMD EPYC).", "r²SCAN+U single point with exchange couplings (32 atoms, 60 k-points, spin-polarised): 21 min on 16 vCPUs (AMD EPYC).", "UppASD, classical Heisenberg Monte Carlo temperature scan with the model's ground state (8 spins and 900 couplings per cell, supercells of some thousands of spins): 30 s on 16 vCPUs (AMD EPYC).", "Together these used 5.7 vCPU-hours."]}}